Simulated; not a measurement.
{"formula": "Ba4ZnTiTa2O12", "space_group": "P4/mmm", "property": "Bader charges", "method": {"name": "r²SCAN, with Bader's analysis of the density", "program": "our DFT code", "known_error": "In our tests on over 100 crystals, our DFT code's and VASP's mean charges of an element differed by 0.01 e in the median, and by about 0.3 e at most, in perchlorates, where our DFT code's match a calculation with all the electrons."}, "notes": ["A Bader charge is not an oxidation state: in a salt it's usually smaller, and in an alloy it also counts how the atoms share the space.", "Our own script averages the atoms' charges, and gives any maximum of the density on a bond between two like atoms of a non-metal or metalloid to those atoms.", "The values leave out spin–orbit coupling.", "The remaining notes are on the crystal's structure and ground state.", "The gap in r²SCAN is typically 20 to 30% too narrow, by our tests."], "values": {"mean_charges_e": {"Ba": 1.59, "Zn": 1.39, "Ti": 2.35, "Ta": 2.94, "O": -1.33}, "mean_basin_volumes_Å3": {"Ba": 21.0, "Zn": 8.6, "Ti": 7.1, "Ta": 8.9, "O": 12.6}}, "structure": {"cell": {"a": 5.744, "c": 8.15}, "sites": [["Ba", "4i", 0, 0.5, 0.2412], ["Zn", "1a", 0, 0, 0], ["Ti", "1d", 0.5, 0.5, 0.5], ["Ta", "1b", 0, 0, 0.5], ["Ta", "1c", 0.5, 0.5, 0], ["O", "2g", 0, 0, 0.2627], ["O", "2h", 0.5, 0.5, 0.2555], ["O", "4j", 0.2591, 0.2591, 0], ["O", "4k", 0.2522, 0.2522, 0.5]], "relaxed_in": "r²SCAN", "starting_structure": "a calculated one from the Materials Project"}, "ground_state": {"method": "r²SCAN", "program": "our DFT code", "energy_above_hull_meV_per_atom": 18, "magnetic_order": "none"}, "notes_on_the_results": {"notes": ["The remaining notes are on the crystal's structure and ground state.", "Another structure of this formula, one from the Materials Project in space group I4_1/amd, lies 10 meV per atom below the crystal."]}, "run_times": {"this_property": ["Our DFT code, r²SCAN single point with Bader charges (20 atoms, 150 k-points): 33 s on 4 vCPUs (AMD EPYC)."]}}